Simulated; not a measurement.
{"formula": "ScTaNi4Al2", "space_group": "P4/mmm", "property": "electric field gradients and quadrupole couplings", "method": {"name": "r²SCAN", "program": "our DFT code", "known_error": "In our tests on 74 crystals, 83 quadrupole couplings of various elements lay typically 10% from the measured ones, and within 25% four times in five, though small ones can be far off."}, "notes": ["The gradients are for atoms at rest. Vzz is the tensor's principal value of largest size. A coupling is the size of eQVzz/h, for the isotope's tabulated quadrupole moment Q (Stone, IAEA, INDC(NDS)-0833, 2021). A site's number counts its element's sites in the structure's order.", "Spin–orbit coupling is left out, which can move the gradients at and beside Ta. In our tests it moved some heavy elements' by next to nothing, and Bi's in Bi₂Se₃ by over half.", "The gradient at Ni is less sure than the known error says. In our repeats of gradients over 0.3 × 10²¹ V/m² that passed our other checks, our DFT code's and VASP's sizes differed by over a quarter at 17 of 48 sites of Ni and 12 of 44 of Ir, against 4% of all others."], "caution": "Some of these results are doubtful; see the notes after them.", "structure": {"cell": {"a": 4.24, "c": 5.954}, "sites": [["Sc", "1a", 0, 0, 0], ["Ta", "1d", 0.5, 0.5, 0.5], ["Ni", "4i", 0, 0.5, 0.2671], ["Al", "1b", 0, 0, 0.5], ["Al", "1c", 0.5, 0.5, 0]], "relaxed_in": "r²SCAN", "starting_structure": "a guess, made by putting other elements into another crystal's structure, and relaxing or resizing it with learned potentials"}, "values": {"sites": {"Sc": {"Vzz_1e21_V_per_m2": -0.4, "asymmetry": 0.0, "isotope": "45Sc", "quadrupole_coupling_size_MHz": 2.11, "highest_NQR_line_MHz": 0.451}, "Ta": {"Vzz_1e21_V_per_m2": 1.02, "asymmetry": 0.0, "isotope": "181Ta", "quadrupole_coupling_size_MHz": 78.0, "highest_NQR_line_MHz": 16.7}, "Ni": {"Vzz_1e21_V_per_m2": -0.26, "asymmetry": 0.63, "isotope": "61Ni", "quadrupole_coupling_size_MHz": 1.01, "highest_NQR_line_MHz": 0.537}, "Al1": {"Vzz_1e21_V_per_m2": 0.4, "asymmetry": 0.0, "Vzz_axis": "along c", "isotope": "27Al", "quadrupole_coupling_size_MHz": 1.41, "highest_NQR_line_MHz": 0.422}, "Al2": {"Vzz_1e21_V_per_m2": -0.73, "asymmetry": 0.0, "Vzz_axis": "along c", "isotope": "27Al", "quadrupole_coupling_size_MHz": 2.59, "highest_NQR_line_MHz": 0.777}}}, "ground_state": {"method": "r²SCAN", "program": "our DFT code", "energy_above_hull_meV_per_atom": 0, "magnetic_order": "none"}, "notes_on_the_results": {"notes": ["By Löwdin's projections, Al1's p orbital along the axis of Vzz holds 0.91 electrons, and the two across it 0.92 each on average; Al2's p orbital along the axis of Vzz holds 0.96 electrons, and the two across it 0.94 each on average. These counts move charge from anions to cations, so they compare only between sites with like neighbours, and to about 0.03 electron. In our tests an imbalance of under 0.2 electron followed the gradient poorly.", "At Sc, Ta and Ni, a coarser mesh of k-points may change the gradient by up to a quarter, or by 0.04 × 10²¹ V/m² where it is small."]}, "run_times": {"this_property": ["Our DFT code, r²SCAN single point with electric field gradients (8 atoms, 3,600 k-points): 14 s on 16 vCPUs (AMD EPYC).", "Our DFT code, r²SCAN single point with electric field gradients (8 atoms, 1,694 k-points): 24 s on 4 vCPUs (AMD EPYC).", "Our DFT code, r²SCAN single point (8 atoms, 768 k-points): 20 s on 4 vCPUs (AMD EPYC).", "Together these used 6.7 vCPU-minutes."]}}